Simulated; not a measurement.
{"formula": "SnTe2", "space_group": "P-3m1", "property": "orbital make-up of the electronic states", "method": {"name": "r²SCAN+rVV10, with Löwdin's projections of the states", "program": "our DFT code", "known_error": "In our tests on 61 crystals, our DFT code and VASP agreed within 0.05 eV on a centre and 1 point on a share nine times in ten, but another choice of orbitals often changes a share by 10 to 60% of itself, and typically moves a centre by 0.1 eV, or by 0.3 for an early metal's d and 0.7 for a metal's p."}, "notes": ["Our DFT code projects the states on free atoms' orbitals, made orthogonal by Löwdin's method, and our own script averages over energy, so counts and shares are approximate.", "A shell's centre is the mean energy of the middle 80% of its filled states, over all its element's atoms, and its marks are the means around their 10% and 90% points. Its count includes its share of the bonds, so a formally empty shell has one too.", "Energies are from the Fermi level, and states are counted down to −17 eV. A shell may have gaps between its marks, so its centre is a mean and needn't be a level. Weight in a distant band can pull a mark far out, and the centre too.", "Densities of states are of both spins, and are converged to about 5%, except beside narrow peaks and in dips. Those at the Fermi level are averaged over about 0.1 eV, so beside a steep edge they take in its tail.", "The rest of the states lies in shells that aren't named, such as most elements' outer s, or in no orbital, as between the atoms.", "These states are calculated without spin–orbit coupling, which would split Sn 5p and Te 5p."], "caution": "The crystal's structure or ground state is in some doubt; see the notes after the results.", "structure": {"cell": {"a": 4.14, "c": 6.513}, "sites": [["Sn", "1a", 0, 0, 0], ["Te", "2d", "1/3", "2/3", 0.2678]], "relaxed_in": "r²SCAN+rVV10", "starting_structure": "a calculated one from the Alexandria database"}, "values": {"filled_shells": {"Sn 5s": {"electrons_per_atom": 1.4, "centre_eV": -7.56, "lower_mark_eV": -11.9, "upper_mark_eV": -4.7}, "Sn 5p": {"electrons_per_atom": 2.3, "centre_eV": null, "lower_mark_eV": null, "upper_mark_eV": -1.5}, "Te 5s": {"electrons_per_atom": 1.8, "centre_eV": -10.75, "lower_mark_eV": -12.1, "upper_mark_eV": -6.2}, "Te 5p": {"electrons_per_atom": 4.2, "centre_eV": -2.2, "lower_mark_eV": -5.4, "upper_mark_eV": -0.5}}, "states_at_the_fermi_level_per_eV_per_atom": 0.32, "mean_states_per_eV_per_atom_in_ranges_from_the_fermi_level": {"−1.5 to 0 eV": 0.81, "−0.3 to 0 eV": 0.46, "0 to 0.3 eV": 0.23, "0 to 1.5 eV": 0.41}, "shares_at_the_fermi_level_percent": {"Te 5p": 83, "Sn 5s": 11, "Sn 5p": 2, "Te 5s": 1, "the rest": 3}, "states_at_the_fermi_level_per_eV_per_atom_of_its_element": {"Sn 5s": 0.1, "Sn 5p": 0.02, "Te 5s": 0.007, "Te 5p": 0.4}}, "ground_state": {"method": "r²SCAN+rVV10", "program": "our DFT code", "energy_above_hull_meV_per_atom": 50, "magnetic_order": "none"}, "notes_on_the_results": {"notes": ["Part of Sn 5p lies far down, among the s bands, which pull its lower mark down to −11.3 eV, and can pull its centre too, which comes out at −4.35 eV, so neither is given as a value.", "Within 1.5 eV of the Fermi level the density of states, per eV and atom and averaged over about 0.1 eV, is highest (1.08) at −0.50 eV. Within 1.5 eV of the Fermi level it is lowest (0.22) at +0.20 eV.", "The remaining notes are on the crystal's structure and ground state.", "The crystal's relaxation moved far from the starting structure.", "Another structure of this formula, one built by analogy with a form of SnS₂, in space group P6_3mc, lies 8 meV per atom below the crystal."]}, "run_times": {"this_property": ["Our DFT code, r²SCAN+rVV10 single point with density of states (3 atoms, 600 k-points, 3,240-point k-mesh for the density of states): 15 s on 4 vCPUs (AMD EPYC)."]}}